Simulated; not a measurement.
{"formula": "RbGaVF6", "space_group": "P312", "property": "refractive index and optical absorption", "method": {"name": "r²SCAN+U by independent particles, moved to HSE06's gap, without excitons, local fields, phonons or spin–orbit coupling", "program": "dft", "known_error": "We have no test on magnets, and in our tests on 54 other crystals with direct gaps over 1.2 eV, it missed the refractive index measured below the gap by 3% on average."}, "notes": ["In a magnet one shift for all transitions is crude, and those within an ion's own shell, which colour many such crystals, are missing.", "The onsets share the error of HSE06's gap. In our tests on 44 magnetic insulators of 3d metals, HSE06 missed the measured gap, mostly an edge of absorption, by 0.7 eV on average, and was usually too wide.", "The remaining notes are on the crystal's structure and ground state.", "In our tests on five chlorides and bromides, the gap in r²SCAN with a U was up to 1.5 eV too narrow. We have tested no fluoride, whose gap may be several eV too narrow.", "r²SCAN+U can choose the wrong magnetic order, or give one to a crystal that really has none."], "caution": "The crystal's structure or ground state is in some doubt; see the notes after the results.", "values": {"refractive_index_at_long_wavelengths": 1.42, "electronic_permittivity": 2.01, "refractive_index_at_589_nm": 1.43, "refractive_index_at_589_nm_by_polarisation": {"across c": 1.43, "along c": 1.42}, "birefringence_at_long_wavelengths": 0.008, "birefringence_at_589_nm": 0.008, "abbe_number": 71, "onset_of_direct_absorption_at_1_per_μm_eV": 4.84, "onset_above_band_gap_eV": 1.69, "onset_of_direct_absorption_at_10_per_μm_eV": 8.83, "direct_absorption_at_589_nm_per_μm": 0, "efficiency_of_an_ideal_solar_cell_0.5_μm_thick_by_direct_absorption_percent": 0.3}, "structure": {"cell": {"a": 5.358, "c": 6.04}, "sites": [["Rb", "1a", 0, 0, 0], ["Ga", "1d", "1/3", "2/3", 0.5], ["V", "1f", "2/3", "1/3", 0.5], ["F", "6l", 0.0262, 0.3867, 0.3239]], "relaxed_in": "r²SCAN+U (U = 1 eV on V)", "starting_structure": "a calculated one from the Alexandria database"}, "ground_state": {"method": "r²SCAN+U", "program": "dft", "energy_above_hull_meV_per_atom": 19, "magnetic_order": "antiferromagnetic", "kind_of_order_is_decided_in_this_method": false}, "notes_on_the_results": {"notes": ["Every transition is moved up by 0.94 eV, which makes the least direct gap 3.17 eV, as in HSE06. That is also its band gap, to within 0.02 eV.", "The transition across r²SCAN+U's least direct gap is forbidden or nearly so: its Kane energy 2|p|²/m is under 0.01 eV. No transition at that point up to 3.0 eV higher has a mean Kane energy of 1 eV.", "Direct absorption that is under 1 per μm, but can still matter in a thick piece, begins at the least direct gap of 3.17 eV.", "Some polarisation reaches 1 per μm at 4.70 eV, and each has done so by 5.24 eV. But they don't all reach it at once until 6.03 eV. By axis, it is first reached at 4.71 eV across c and 5.23 eV along c.", "Sunlight (AM1.5G) offers 1.2 mA/cm² above the band gap of 3.15 eV, of which a film 500 nm thick on a mirror, with no reflection at its front, absorbs 0.1. With only the radiative loss of a perfect absorber with that gap, a film's efficiency would be 0.3%.", "The remaining notes are on the crystal's structure and ground state.", "The magnetic order is undecided, since the lowest states are too close to rank with confidence.", "The gap depends on the order: in r²SCAN+U and on the same k-points, another state, with a net moment of 3.0 μB per formula unit, has a gap that is 0.06 eV narrower."]}, "run_times": {"this_property": ["HSE06 single point with band energies (18 atoms, 24 k-points, bands at 5 k-points, spin-polarised): 2.9 min on 16 vCPUs (Intel Xeon).", "r²SCAN+U single point with independent-particle optics (18 atoms, 162 k-points, 148 bands, k·p interpolation between the k-points, spin-polarised): 58 s on 16 vCPUs (AMD EPYC).", "r²SCAN+U single point with independent-particle optics (18 atoms, 162 k-points, 1 k-point for the optics, 38 empty bands, spin-polarised): 52 s on 16 vCPUs (AMD EPYC).", "Together these used 76 vCPU-minutes."]}}